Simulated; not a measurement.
{"formula": "Li2CoSn3O8", "space_group": "R-3m", "property": "effective masses", "method": {"name": "r²SCAN+U without spin–orbit coupling or phonons, as the bare bands' conductivity masses, averaged over each edge's carriers at 300 K", "program": "The DFT code and BoltzTraP2 26.3.1"}, "notes": ["A carrier's mass is the harmonic mean over directions.", "The distance to the next band is the least at one k-point, among the states within 0.1 eV of the edge.", "The masses are averaged over magnetic domains.", "The moments are held in their order, which a real crystal may have lost at 300 K. Another order, even of nearly the same energy, can halve or double a heavy mass.", "These masses can depend strongly on the U, and with the same U two codes differed by a quarter in one of our tests. Real carriers in such a crystal may hop as small polarons, which are left out.", "The remaining notes are on the crystal's structure and ground state.", "In our tests on oxides, the gap in r²SCAN with a U missed measured ones by 0.5 eV on average, and was about as often too wide as too narrow.", "r²SCAN+U can choose the wrong magnetic order, or give one to a crystal that really has none."], "caution": "Some of these results are doubtful; see the notes after them.", "values": {"electron_mass_mₑ": 0.39, "electron_masses_by_direction_mₑ": {"in the ab plane": 0.36, "along c": 0.45}, "electron_density_of_states_mass_mₑ": 0.38, "effective_density_of_conduction_states_at_300_K_per_cm3": 5.9e+18, "distance_to_the_next_conduction_band_of_its_spin_eV": 1.26, "hole_mass_mₑ": 16, "hole_masses_by_direction_mₑ": {"in the ab plane": 17, "along c": 14}, "hole_density_of_states_mass_mₑ": 13, "effective_density_of_valence_states_at_300_K_per_cm3": 1.2e+21, "distance_to_the_next_valence_band_of_its_spin_eV": 0.0}, "structure": {"cell": {"a": 6.241, "c": 14.929}, "sites": [["Li", "6c", 0, 0, 0.3813], ["Co", "3a", 0, 0, 0], ["Sn", "9d", 0.5, 0, 0.5], ["O", "6c", 0, 0, 0.2421], ["O", "18h", 0.1518, 0.8482, 0.0907]], "relaxed_in": "r²SCAN+U (U = 2.3 eV on Co)", "starting_structure": "a calculated one, made by putting other elements into a structure from the Materials Project or the Crystallography Open Database and relaxing it with the learned potential PET-OMat"}, "ground_state": {"method": "r²SCAN+U", "program": "dft", "energy_above_hull_meV_per_atom": 13, "magnetic_order": "antiferromagnetic"}, "notes_on_the_results": {"notes": ["The magnetic cell is twice as large as the crystal's primitive cell. That folds the bands, so the next band can be the same one, brought from another wavevector."], "on_the_method": {"known_error": "We have no test on magnets or on bands as narrow as its holes', whose masses depend strongly on the functional and the U, and whose real carriers often hop as small polarons."}}, "run_times": {"this_property": ["r²SCAN+U single point with band energies, 6 runs (28 atoms, 108 k-points, spin-polarised): from 29 s (bands at 282 k-points) to 63 s (bands at 320 k-points) on 16 vCPUs, summing to 4.0 min.", "BoltzTraP2, band interpolation and Boltzmann transport (28 atoms, 10 bands, 463 irreducible k-points): 25 s on 4 vCPUs (Intel Xeon).", "Together these used 65 vCPU-minutes."]}}